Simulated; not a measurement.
{"title": "C (adatom) + Si (top layer) → C (top layer) + Si (adatom), on Si(001)-2×1, strained by −1.5% in its plane, with its path", "sort": "an adatom's exchange into the top layer", "process": "epitaxy on Si from the vapour, or its doping, pretreatment or contamination", "equation": "C (adatom) + Si (top layer) → C (top layer) + Si (adatom)", "surface": "Si(001)-2×1, strained by −1.5% in its plane: rows of dimers, eight to a cell. It is clean. Before the step it holds one adatom, in the lowest place that was found outside the top layer. The displaced atom ends wherever the lowest path that was found leaves it, which needn't be its own lowest place.", "series": [{"series": "an adatom's exchange into the top layer, as the strain changes (dopant: C; crystal: Si; face: (001)-2×1; cover: none)", "what_changes": "the strain", "here": "strained by −1.5% in its plane"}, {"series": "an adatom's exchange into the top layer, as the dopant changes (crystal: Si; face: (001)-2×1; cover: none; strain: strained by −1.5% in its plane)", "what_changes": "the dopant", "here": "C"}], "method": {"slab": "The slab has 7 atomic layers, and was built, before its strain, at the bulk's r²SCAN+rVV10 lattice constants. Its lowest two layers are held, as is the underside's ending of H. The top's reconstruction and cover were chosen, and weren't tested against others. For this record DFT relaxed all but the 64 held atoms of the slab's 145 (Si₁₁₂CH₃₂), in a periodic cell of 15.14 by 15.14 Å at 90° (2.29 nm²) that is 22.5 Å high.", "dft": "Plane-wave PAW DFT in our DFT code, with a cutoff of 510 eV (around which the plane waves fade out), the single k-point (0.25, 0.25), Gaussian smearing of 0.02 eV and a dipole correction. Structures were converged on r²SCAN+rVV10's own forces, to 0.03 eV/Å unless a doubt says otherwise, by our optimiser, in which a learned potential only chooses the next point. Each energy is then a single point with a search for lower electronic states, magnetic ones included. The values in HSE06-D3(BJ), rev-vdW-DF2 and RPBE are such single points on r²SCAN+rVV10's structures, and not those methods' own minima or saddles. RPBE has no dispersion term, so can put a state that dispersion binds, as it does a large adsorbed molecule, far too high.", "search": "Paths were searched with the potential PET-MAD (PET-MAD-S 1.6, learned from r²SCAN without spin), with D3(BJ) added. It relaxed 28 chains of images to 7 given ends, and found 27 paths, repeats included. 7 of the lowest paths were then tried in DFT. The record gives one that runs downhill from the gas if there is one, and otherwise the lowest, preferring those without side reactions. Each saddle has a negative curvature in DFT, and was followed down on both sides. A lower path, or another reaction altogether, may exist.", "zero_point_terms": "They are harmonic, from the vibrations of 6 atoms at and around the reacting bonds, with all the others held. Each is for r²SCAN+rVV10's own states, and needn't suit a method whose value is between others.", "warnings": "The optimiser's points go through the program's interface for dynamics, which can warn of a trajectory's energy whenever the search jumps to an unrelated structure. A real change of electronic state at a given structure shows against its single point, and is then listed as a doubt."}, "known_errors": ["This sort of step hasn't been checked against measurements. Where 17 of our saddles' energies from the gas were set against experiments, mostly for small molecules on silicon and metals, r²SCAN+rVV10 was off by 0.38 eV on average (70% of their mean size), and too low in 16. On the same structures the error was 0.30 eV (55%) in rev-vdW-DF2, 0.28 eV (51%) in RPBE.", "In 94 random steps of this kind, a second search with two to four times the tries found a path more than 0.1 eV lower, or one with no barrier, in 6, where barriers averaged 1.0 eV. Six slower ones hadn't ended, and neither search can find a mechanism that wasn't among its routes.", "On our structures, mostly of non-metals, VASP's single points repeated 133 of r²SCAN+rVV10's barriers to 0.008 eV on average (1% of their mean size), and 159 reaction energies to 0.012 eV (1%). A finer k-mesh moved such values by under 0.01 eV on average (under 1%), and by 0.17 eV at most.", "Energies are electronic ones, extrapolated to no smearing, with no zero-point, thermal or entropy terms and no spin–orbit coupling. They hold for this slab and coverage, and the slab's size wasn't varied for this case."], "doubts": ["Some of these results are doubtful; see the notes after them."], "reacting_bonds": {"site_and_mechanism": "the C adatom takes a top Si atom's place, and pushes it out onto the surface"}, "outcome": "Two saddles were found on the path.", "values": [{"quantity": "barrier", "definition": "The energy of saddle 1 less that of the surface before the step. It's the path's largest rise from a minimum to a later saddle.", "eV": {"r²SCAN+rVV10": 1.08, "HSE06-D3(BJ)": 1.02, "rev-vdW-DF2": 0.94, "RPBE": 0.93}, "agreement": "The slab's 3 methods with dispersion span 0.14 eV, or 13% of r²SCAN+rVV10's value.", "zero_point_term_to_add_eV": {"r²SCAN+rVV10": -0.03}}, {"quantity": "reverse barrier", "definition": "The energy of saddle 1 less that of the path's end. It's the largest such rise on the way back from the path's end.", "eV": {"r²SCAN+rVV10": 1.54, "HSE06-D3(BJ)": 1.62, "rev-vdW-DF2": 1.48, "RPBE": 1.43}, "agreement": "The slab's 3 methods with dispersion span 0.14 eV, or 9% of r²SCAN+rVV10's value.", "zero_point_term_to_add_eV": {"r²SCAN+rVV10": -0.03}}, {"quantity": "reaction energy", "definition": "The energy of the path's end less that of the surface before the step. It's negative where the step releases energy. The product is the minimum in which this path ends, and may not be the lowest.", "eV": {"r²SCAN+rVV10": -0.46, "HSE06-D3(BJ)": -0.59, "rev-vdW-DF2": -0.54, "RPBE": -0.49}, "agreement": "The slab's 3 methods with dispersion agree on the sign, and span 0.13 eV, or 28% of r²SCAN+rVV10's value. RPBE, without dispersion, has the same sign as r²SCAN+rVV10.", "zero_point_term_to_add_eV": {"r²SCAN+rVV10": -0.01}}, {"quantity": "reaction energy to the lowest product found", "definition": "The same equation's energy, to the lowest product found, which DFT relaxed from a like state that this or another case had reached on the same face. This case's series take this value. In it Si11 is bonded to Si12, Si28 and Si16; C145 is bonded to Si27, Si23 and Si12.", "eV": {"r²SCAN+rVV10": -0.71, "HSE06-D3(BJ)": -0.71, "rev-vdW-DF2": -0.67, "RPBE": -0.65}, "agreement": "The slab's 3 methods with dispersion agree on the sign, and span 0.04 eV, or 6% of r²SCAN+rVV10's value. RPBE, without dispersion, has the same sign as r²SCAN+rVV10."}], "rate_constants": {"about": "log₁₀ of rates in s⁻¹ over one saddle at one site, by harmonic transition-state theory. Each takes its method's energies, and r²SCAN+rVV10's quantum vibrations of the atoms that the zero-point terms cover, with those under 50 cm⁻¹ raised to that. The spread is that of the methods with dispersion. It isn't the whole error, since tunnelling, other paths, anharmonic motion and the other atoms' entropy are left out. None is given where a barrier is too low for the theory, or from a molecule that the method binds by under 3kT. They haven't been checked against measurements, and aren't rates of growth or etching.", "tables": [{"of": "From the surface before the step over saddle 1.", "rates": [{"celsius": 400, "log10_per_second": {"r²SCAN+rVV10": 5.1, "HSE06-D3(BJ)": 5.5, "rev-vdW-DF2": 6.2, "RPBE": 6.2}, "spread_in_decades": 1.1}, {"celsius": 600, "log10_per_second": {"r²SCAN+rVV10": 6.9, "HSE06-D3(BJ)": 7.3, "rev-vdW-DF2": 7.8, "RPBE": 7.8}, "spread_in_decades": 0.9}, {"celsius": 800, "log10_per_second": {"r²SCAN+rVV10": 8.1, "HSE06-D3(BJ)": 8.4, "rev-vdW-DF2": 8.8, "RPBE": 8.8}, "spread_in_decades": 0.7}, {"celsius": 1000, "log10_per_second": {"r²SCAN+rVV10": 8.9, "HSE06-D3(BJ)": 9.1, "rev-vdW-DF2": 9.5, "RPBE": 9.5}, "spread_in_decades": 0.6}]}, {"of": "Backwards from the path's end over saddle 1.", "rates": [{"celsius": 400, "log10_per_second": {"r²SCAN+rVV10": 1.6, "HSE06-D3(BJ)": 1.0, "rev-vdW-DF2": 2.1, "RPBE": 2.4}, "spread_in_decades": 1.1}, {"celsius": 600, "log10_per_second": {"r²SCAN+rVV10": 4.2, "HSE06-D3(BJ)": 3.8, "rev-vdW-DF2": 4.6, "RPBE": 4.9}, "spread_in_decades": 0.8}, {"celsius": 800, "log10_per_second": {"r²SCAN+rVV10": 5.9, "HSE06-D3(BJ)": 5.5, "rev-vdW-DF2": 6.2, "RPBE": 6.4}, "spread_in_decades": 0.7}, {"celsius": 1000, "log10_per_second": {"r²SCAN+rVV10": 7.0, "HSE06-D3(BJ)": 6.7, "rev-vdW-DF2": 7.3, "RPBE": 7.5}, "spread_in_decades": 0.6}]}]}, "notes": ["HSE06-D3(BJ)'s values are less sure, since the program warned of the surface before the step, saddle 1, intermediate 1, saddle 2 and the path's end (dispersion reference change)."], "states": {"about": "All of these are r²SCAN+rVV10's, unless a key names another method. An atom's number is its place in the cell, and a bonded neighbour is any atom within about 1.3 times the sum of the covalent radii, which at a saddle can be a mere contact. Energies count from the surface before the step, with any arriving gas far away. An imaginary wavenumber is from DFT's curvature along a direction that the optimiser's model gave, so its size is a lower limit. Bader's charges are left out where their basins were doubtful, and on a slab with covalent bonds between like atoms, where their signs can mislead. Löwdin's are on another scale, and are too positive by the electrons that their orbitals miss, as their mean shows. A slab's gap and edges are those of the whole thin slab at its k-points, surface states and underside included, so they aren't the material's own. Those points omit Γ, so they can overstate even the slab's gap, and serve only to compare states. The dipole is the whole cell's, and is positive where its positive end is on top.", "in_order": [{"state": "the surface before the step", "is": "a minimum", "energy_eV": 0.0, "bonded_neighbours_Å": {"C145": "Si10 1.79, Si6 1.81, Si22 1.84", "Si10": "C145 1.79, Si9 2.40, Si26 2.46, Si22 2.50"}, "loewdin_charges_e": {"C145": -0.83, "Si10": 0.48, "mean of all atoms": 0.04}, "gap_eV": {"r²SCAN+rVV10": 0.57, "HSE06-D3(BJ)": 0.93}, "band_edges_from_the_vacuum_eV": {"r²SCAN+rVV10": {"highest_filled": -5.29, "lowest_empty": -4.72}, "HSE06-D3(BJ)": {"highest_filled": -5.44, "lowest_empty": -4.52}}, "dipole_e_Å": -0.28}, {"state": "the path's start", "is": "a minimum", "energy_eV": 0.0}, {"state": "saddle 1", "is": "a saddle", "energy_eV": 1.08, "imaginary_wavenumber_per_cm": 102, "bonded_neighbours_Å": {"C145": "Si10 1.74, Si22 1.81", "Si10": "C145 1.74, Si9 2.33, Si26 2.42"}, "loewdin_charges_e": {"C145": -0.62, "Si10": 0.53, "mean of all atoms": 0.04}, "gap_eV": {"r²SCAN+rVV10": 0.7, "HSE06-D3(BJ)": 1.09}, "dipole_e_Å": -0.36, "other_bonds_since_the_reactants": "Si6–C145 parted"}, {"state": "intermediate 1", "is": "a minimum", "energy_eV": -0.16, "bonded_neighbours_Å": {"C145": "Si10 1.73, Si26 1.88, Si22 1.88", "Si10": "C145 1.73, Si9 2.22, Si25 2.77, Si21 2.77"}, "loewdin_charges_e": {"C145": -0.9, "Si10": 0.64, "mean of all atoms": 0.04}, "gap_eV": {"r²SCAN+rVV10": 0.59, "HSE06-D3(BJ)": 0.94}, "dipole_e_Å": -0.24, "other_bonds_since_the_reactants": "Si10–Si21, Si10–Si25 and Si26–C145 formed, and Si6–C145 parted"}, {"state": "saddle 2", "is": "a saddle", "energy_eV": -0.04, "imaginary_wavenumber_per_cm": 62, "bonded_neighbours_Å": {"C145": "Si10 1.75, Si22 1.87, Si26 1.88", "Si10": "C145 1.75, Si9 2.37"}, "loewdin_charges_e": {"C145": -0.83, "Si10": 0.55, "mean of all atoms": 0.04}, "gap_eV": {"r²SCAN+rVV10": 0.67, "HSE06-D3(BJ)": 1.01}, "dipole_e_Å": -0.27, "other_bonds_since_the_reactants": "Si26–C145 formed, and Si6–C145 and Si10–Si22 parted"}, {"state": "the path's end", "is": "a minimum", "energy_eV": -0.46, "bonded_neighbours_Å": {"C145": "Si22 1.91, Si26 1.91, Si10 1.92, Si9 1.98", "Si10": "C145 1.92, Si9 2.39"}, "loewdin_charges_e": {"C145": -0.86, "Si10": 0.35, "mean of all atoms": 0.04}, "gap_eV": {"r²SCAN+rVV10": 0.48, "HSE06-D3(BJ)": 0.86}, "dipole_e_Å": -0.27, "other_bonds_since_the_reactants": "Si9–C145 and Si26–C145 formed, and Si6–C145 and Si10–Si22 parted"}]}, "structures": {"about": "Positions in Å of the reacting groups and the atoms that hold them, with the vacuum along +z. The slab is periodic in its plane, so two bonded atoms may be printed a cell apart. The minima and saddles are r²SCAN+rVV10's.", "the path's start": "Si6 2.94 4.04 15.27; Si9 0.40 7.61 15.48; Si10 2.76 7.33 15.13; Si22 3.76 5.65 13.56; Si26 3.66 9.31 13.99; C145 3.55 5.74 15.39", "saddle 1": "Si6 3.24 3.86 15.40; Si9 0.17 7.71 15.50; Si10 2.48 7.75 15.13; Si22 3.80 5.57 13.78; Si26 3.58 9.53 13.91; C145 3.86 6.69 15.21", "saddle 2": "Si6 3.20 3.96 15.27; Si9 -0.17 7.66 15.52; Si10 2.17 8.02 15.72; Si22 3.70 5.86 13.88; Si26 3.70 9.25 13.76; C145 3.39 7.57 14.55", "the path's end": "Si6 3.25 3.97 15.29; Si9 1.16 7.66 14.95; Si10 3.01 8.25 16.35; Si22 3.60 5.90 13.85; Si26 3.59 9.25 13.71; C145 3.10 7.61 14.54"}, "notes_on_the_results": {"doubts": ["The program warned of the lowest product in HSE06-D3(BJ) (dispersion reference change)."]}, "run_times": ["relaxations with the learned potential PET-MAD and D3(BJ), 5 runs (145 atoms): 67 to 300 s each on 8 vCPUs (AMD EPYC).", "r²SCAN+rVV10 relaxation in our DFT code, with the learned potential PET-MAD choosing the steps, 6 runs (145 atoms): 49 to 116 s each on 16 vCPUs (AMD EPYC).", "r²SCAN+rVV10 single point in our DFT code, with a search for lower electronic states, 11 runs (145 atoms): 121 to 315 s each on 16 vCPUs (AMD EPYC).", "search for the step's paths with the learned potential PET-MAD and D3(BJ) (145 atoms): 5,183 s on 16 vCPUs (AMD EPYC).", "r²SCAN+rVV10 search for saddles and their ends in our DFT code, with the learned potential PET-MAD choosing the steps (145 atoms): 2,709 s on 16 vCPUs (Intel Xeon).", "rev-vdW-DF2 single point in our DFT code, with a search for lower electronic states, 2 runs (145 atoms): 77 to 240 s each on 16 vCPUs (AMD EPYC).", "RPBE single point in our DFT code, with a search for lower electronic states, 2 runs (145 atoms): 62 to 74 s each on 16 vCPUs (AMD EPYC).", "HSE06-D3(BJ) single point in our DFT code, with a search for lower electronic states (145 atoms): 22 s on one H100.", "HSE06-D3(BJ) single point in our DFT code, with a search for lower electronic states (145 atoms): 19 s on one H200.", "rev-vdW-DF2 single points on 4 structures in our DFT code, with a search for lower electronic states (145 atoms): 343 s on 16 vCPUs (AMD EPYC).", "RPBE single points on 4 structures in our DFT code, with a search for lower electronic states (145 atoms): 299 s on 16 vCPUs (AMD EPYC).", "HSE06-D3(BJ) single points on 4 structures in our DFT code, with a search for lower electronic states (145 atoms): 68 s on one H200.", "r²SCAN+rVV10 force constants by finite differences in our DFT code, 5 runs (145 atoms): 443 to 669 s each on 16 vCPUs (AMD EPYC, Intel Xeon)."]}